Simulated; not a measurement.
{"formula": "FeCo3", "space_group": "Pm-3m", "property": "relaxed structure and formation energy", "method": {"name": "r²SCAN", "program": "dft", "known_error": "On magnetic metals in our tests, it missed measured formation enthalpies by 0.08 eV per atom and volumes by 2% on average. Its competing phases and elements may have used any of our builds. Put on one zero, their energies agreed within 0.13 meV per atom in nine of ten, but about one magnetic run in fifty ended in another state."}, "notes": ["A learned potential took the relaxation's first steps, and DFT finished it. No distortion of lower symmetry was looked for, except any that an order of spins or orbitals brings, so the crystal may be unstable against one.", "The hull is built from a list of measured and predicted phases of these elements, in the same method. Most of those were relaxed by a learned potential and then loosely by DFT, which in a few left the potential's cell as it was.", "In our tests the cohesive energies of 22 transition metals missed by 0.4 eV per atom on average, and a compound carries its elements' errors in proportion.", "The states at the Fermi level are averaged over about 0.1 eV.", "The formation energy is relative to ferromagnetic bcc Fe and ferromagnetic fcc Co (lower in r²SCAN than its usual form).", "The relaxed crystal is itself among the listed phases, one from the Materials Project.", "r²SCAN puts the magnetic metals Cr, Fe and Co too low in energy beside many of their compounds, so one that has been made can seem unstable, most of all where that element is among its competing phases. In our tests, the formation energies of CoSb, Co₂P, Zr₂Co, HfCo₂, FeGe, FeSi and Cr₃Si lay about 0.1 to 0.2 eV per atom above measured ones, but those of Pt's alloys with Cr or Fe (CrPt₃, FePt, FePt₃ and Fe₃Pt) lay about as far below.", "r²SCAN can give a metal moments that are too large, or that the real one lacks, and can choose the wrong order."], "structure": {"cell": {"a": 3.536}, "sites": [["Fe", "1a", 0, 0, 0], ["Co", "3c", 0, 0.5, 0.5]], "relaxed_in": "r²SCAN", "before_relaxation": {"source": "a calculated one from the Materials Project", "space_group": "Pm-3m", "cell": {"a": 3.536}, "sites": [["Fe", "1a", 0, 0, 0], ["Co", "3c", 0, 0.5, 0.5]]}}, "values": {"formation_energy_eV_per_atom": -0.013, "energy_above_hull_meV_per_atom": 97, "cohesive_energy_eV_per_atom": 4.72, "band_gap_eV": 0.0, "states_at_fermi_level_per_eV_per_atom": 0.54, "unenhanced_sommerfeld_coefficient_mJ_per_K2_per_mol_of_atoms": 1.26, "density_g_per_cm3": 8.73, "volume_Å3_per_atom": 11.06, "magnetic_order": "ferromagnetic", "kind_of_order_is_decided_in_this_method": true, "net_moment_μB_per_formula_unit": 8.16, "dimensions_of_bonding": 3, "is_polar": false, "nearest_neighbours_Å": {"Fe–Co": 2.5}, "neighbours": {"Fe": "12 Co at 2.50 Å [cuboctahedron]", "Co": "4 Fe at 2.50 Å and 8 Co at 2.50 Å [cuboctahedron]"}, "shortest_distances_of_other_pairs_Å": {"Fe–Fe": 3.54}, "lowest_mixture_of_other_formulas": [{"formula": "Fe3Co4", "space_group": "I4/mmm", "share_of_atoms": 0.583, "formation_energy_eV_per_atom": -0.189, "structure_is_from": "Alexandria"}, {"formula": "Co", "share_of_atoms": 0.417}], "energy_above_that_mixture_meV_per_atom": 97}, "notes_on_the_results": {"notes": ["Another structure of this formula, one built by analogy with a form of FeNi₃, in space group I4/mmm, lies 11 meV per atom above the crystal."]}, "run_times": {"relaxation_and_ground_state": ["The learned potential PET-OMat, first guess at the structure, which DFT may not use (4 atoms): 6 s on 4 vCPUs (AMD EPYC).", "r²SCAN single point, 14 runs: from 3 s (4 atoms, 11×11×11 k-mesh, light settings) to 68 s (16 atoms, 500 k-points, spin-polarised) on 4 vCPUs, summing to 4.0 min.", "r²SCAN relaxation, 6 runs (spin-polarised): from 13 s (4 atoms, 4,394 k-points, 5 steps) to 74 s (8 atoms, 432 k-points, 14 steps) on 4 vCPUs (Intel Xeon), summing to 2.9 min.", "r²SCAN relaxation (16 atoms, 256 k-points, spin-polarised, 13 steps): 25 s on 16 vCPUs (AMD EPYC).", "r²SCAN single point (4 atoms, 11×11×11 k-mesh, spin-polarised, light settings): 2.5 min on 4 vCPUs (Intel Xeon 6975P-C).", "r²SCAN relaxation (4 atoms, 864 k-points, spin-polarised, 2 steps): 48 s on 4 vCPUs (Intel Xeon 6975P-C).", "r²SCAN single point with band energies (4 atoms, 4,394 k-points, bands at 176 k-points, spin-polarised): 18 s on 4 vCPUs (Intel Xeon Platinum 8488C).", "Together these used 49 vCPU-minutes."]}}